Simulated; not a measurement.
{"formula": "TiCu4Al", "space_group": "Cmmm", "property": "relaxed structure and formation energy", "method": {"name": "r²SCAN", "program": "dft", "known_error": "On alloys and other crystals with few anions or none in our tests, it missed measured formation enthalpies by 0.05 eV per atom and volumes by 1.5% on average. Its competing phases and elements may have used one too. Put on one zero, their energies agreed within 0.13 meV per atom in nine of ten, but about one magnetic run in fifty ended in another state."}, "notes": ["A learned potential took the relaxation's first steps, and DFT finished it. No distortion of lower symmetry was looked for, except any that an order of spins or orbitals brings, so the crystal may be unstable against one.", "The hull is built from a list of measured and predicted phases of these elements, in the same method. Most of those were relaxed by a learned potential and then loosely by DFT, which in a few left the potential's cell as it was.", "In our tests the cohesive energies of 22 transition metals missed by 0.4 eV per atom on average, and a compound carries its elements' errors in proportion.", "The states at the Fermi level are averaged over about 0.1 eV.", "A label such as Cu1 counts that element's sites, in the structure's order.", "The formation energy is relative to ω-Ti (lower in r²SCAN than its usual form), fcc Cu and fcc Al.", "Our list of phases has no other structure of this formula, so none was compared."], "values": {"formation_energy_eV_per_atom": -0.221, "energy_above_hull_meV_per_atom": 4, "cohesive_energy_eV_per_atom": 4.2, "band_gap_eV": 0.0, "states_at_fermi_level_per_eV_per_atom": 0.31, "unenhanced_sommerfeld_coefficient_mJ_per_K2_per_mol_of_atoms": 0.73, "density_g_per_cm3": 7.2, "volume_Å3_per_atom": 12.65, "magnetic_order": "none", "dimensions_of_bonding": 3, "is_polar": false, "nearest_neighbours_Å": {"Cu–Cu": 2.49, "Cu–Al": 2.56, "Ti–Cu": 2.56}, "neighbours": {"Ti": "10 Cu (4 at 2.56, 4 at 2.58 and 2 at 2.71 Å) and 4 Al at 3.05 Å", "Cu1": "5 Cu (2 at 2.51, 2 at 2.53 and 1 at 2.76 Å), 2 Al at 2.56 Å and 3 Ti (2 at 2.56 and 1 at 2.71 Å)", "Cu2": "5 Cu (2 at 2.49, 2 at 2.51 and 1 at 2.85 Å), 2 Ti at 2.58 Å and 3 Al (2 at 2.58 and 1 at 2.66 Å)", "Al": "10 Cu (4 at 2.56, 4 at 2.58 and 2 at 2.66 Å) and 4 Ti at 3.05 Å"}, "lowest_mixture_of_other_formulas": [{"formula": "Cu2TiAl", "space_group": "Fm-3m", "share_of_atoms": 0.667, "formation_energy_eV_per_atom": -0.337, "structure_is_from": "the Materials Project"}, {"formula": "Cu", "share_of_atoms": 0.333}], "energy_above_that_mixture_meV_per_atom": 4}, "structure": {"cell": {"a": 4.314, "b": 8.172, "c": 4.307}, "sites": [["Ti", "2a", 0, 0, 0], ["Cu", "4i", 0, 0.3311, 0], ["Cu", "4j", 0, 0.1742, 0.5], ["Al", "2c", 0.5, 0, 0.5]], "relaxed_in": "r²SCAN", "before_relaxation": {"source": "a calculated one from the Alexandria database", "space_group": "Cmmm", "cell": {"a": 4.355, "b": 8.264, "c": 4.353}, "sites": [["Ti", "2a", 0, 0, 0], ["Cu", "4i", 0, 0.3312, 0], ["Cu", "4j", 0, 0.1731, 0.5], ["Al", "2c", 0.5, 0, 0.5]]}}, "notes_on_the_results": {"notes": ["The relaxed crystal is itself among the listed phases, one from Alexandria.", "No lower state came from starting with parallel or opposed spins."]}, "run_times": {"relaxation_and_ground_state": ["The learned potential PET-MAD, first guess at the structure, which DFT may not use (6 atoms): 10 s on 4 vCPUs (AMD EPYC).", "r²SCAN single point, 8 runs (6 atoms): from 5 s (144 k-points, spin-polarised) to 20 s (1,152 k-points) on 4 vCPUs, summing to 88 s.", "r²SCAN single point, 4 runs (12 atoms, spin-polarised, light settings): from 10 s (320 k-points) to 18 s (300 k-points) on 16 vCPUs (AMD EPYC), summing to 55 s.", "r²SCAN relaxation (6 atoms, 560 k-points, 5 steps): 11 s on 4 vCPUs (Intel Xeon 6975P-C).", "r²SCAN single point with band energies (6 atoms, 640 k-points, bands at 430 k-points): 15 s on 4 vCPUs (AMD EPYC).", "Together these used 23 vCPU-minutes."]}}